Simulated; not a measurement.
{"material": "amorphous SiO₂/largely crystalline HfO₂ with an oxide layer of 50% Bi and 50% Zr", "family": "dipole layers between amorphous silica and largely crystalline hafnia", "design": {"dopant": "Bi", "codopant": "Zr", "share": 50}, "added_cations_1e14_per_cm2": {"Bi": 3.63, "Zr": 3.63}, "method": "Learned potentials made this structure. NEP89 quenched the two films, and PET-MAD relaxed them, and then, with every mass set to 25 u, melted the middle of the stack at 5000 K, held it at 3200 K for 4.5 ps, cooled it to 1400 K in 9 ps and then to 100 K, and relaxed it. r²SCAN at 500 eV (PAW, Γ point, dipole correction) then relaxed it for up to 12 steps, towards 0.12 eV/Å. Atoms tagged 0 stayed where the potentials put them, and those tagged 2 moved as one body. The undoped stacks' and crystalline oxides' values were calculated beforehand in the DFT code, with the same PAW files. A threshold shift is the vacuum step of a blank, which is the same stack with a layer of HfO₂, less this stack's.", "check_against_measurements": "This method missed its check: for six elements, differences between mean shifts were 0.32 V off, where 0.25 was allowed and predicting no change gives 0.44. That supports a large change's direction, and not its size. The other quantities are unchecked. No measured shift was compared for Bi. No measured shift was compared for Zr.", "limits": "There is no silicon channel, gate metal or fixed charge, and the layer was put at the interface by hand. The potentials have no explicit long-range electrostatics. PET-MAD's energies favour large dipoles more than r²SCAN's do, so it probably exaggerates differences between layers. The slab's free faces can set its gap. The melt's height is fixed by an assumed volume for each oxide, which the added thickness mostly repeats.", "note": "This is one small glass. Its step scatters from glass to glass by 0.6 to 1.2 V, depending on the layer, so only the mean of many is a prediction. A state's shares are as the DFT code divides it among the atoms, and another division would give other shares.", "zero_of_the_shifts": "The blank only adds HfO₂ to HfO₂, which should shift nothing, yet its vacuum step lies 0.26 ± 0.05 V from that of the stack with no layer, for an unknown cause. So the zero of these shifts is unsure by about that much, and those from the blank were mostly more negative than the measured ones.", "threshold_shift_of_all_cells_V": {"mean": -0.333, "standard_error": 0.068, "cells": 127, "mean_from_the_stack_with_no_layer": -0.069}, "left_out_of_the_mean_because": "the gap was under 0.2 eV", "r2SCAN": {"vacuum_step_hafnia_less_silica_eV": 0.976, "slab_gap_eV": 0.005, "highest_filled_state_shares": {"O": 0.94, "Si": 0.01, "Hf": 0.04, "Zr": 0.01, "Bi": 0.01}, "lowest_empty_state_shares": {"O": 0.38, "Si": 0.62, "Hf": 0.0, "Zr": 0.0, "Bi": 0.0}, "threshold_shift_V": -2.584, "largest_force_left_eV_per_angstrom": 0.079, "dopants": {"Bi": {"effective_coordination_number": 3.69, "oxygen_bond_angstrom": 2.204, "share_of_its_oxygens_on_Si": 0.36, "share_of_its_oxygens_on_Hf": 0.57}, "Zr": {"effective_coordination_number": 5.16, "oxygen_bond_angstrom": 2.06, "share_of_its_oxygens_on_Si": 0.6, "share_of_its_oxygens_on_Hf": 0.4}}, "Si_O_Si_bridges": 39, "oxygens_on_one_Si": 16, "O_O_bonds": 0}, "structure_from_the_learned_potentials": {"cell_angstrom": [10.5, 10.5, 29.0], "elements": "O O O Si O Si O Si O O O Si Si O Si O Si O O Si O O O Si Si O O O Si Si O Si O Si O Si O Si O Si O O Si O Si O O O O Si O O O O O O O O O O Si O Si O Si O O O O O Si O Hf Hf O Hf O O O O O O Hf O Hf Hf O Hf O Hf O O O O O Hf Hf Hf O O Hf O Hf O O O O Hf Hf O O O Hf O O O Hf O O Hf O O O Hf O O O O O O Hf O Hf O O O Hf O O Hf O O Hf O Zr O Bi O O Zr Bi O O Bi O O O O O Bi Zr O Zr O O O", "tags": "1110100110100011111010010000001110010101011001001011010100111100100011102221121221221211112211121112121211212121221211222122212121112122121212211111111111111111111111", "positions_angstrom": [[2.632, 5.87, 9.819], [4.764, 2.679, 13.362], [4.831, 0.148, 9.682], [3.048, 6.274, 8.302], [5.848, 5.823, 9.802], [3.704, 4.766, 5.837], [3.866, 1.414, 7.348], [6.041, 9.771, 10.406], [3.172, 0.118, 12.226], [5.513, 8.206, 5.222], [6.279, 4.067, 11.726], [8.765, 9.824, 6.155], [5.03, 0.634, 8.164], [2.208, 0.648, 5.398], [2.454, 9.442, 11.369], [9.959, 4.001, 13.436], [5.631, 7.146, 8.868], [6.178, 8.311, 9.779], [8.975, 1.733, 9.61], [8.962, 6.721, 6.346], [4.256, 5.727, 11.894], [8.94, 5.704, 7.626], [10.147, 10.12, 5.311], [2.917, 6.485, 11.331], [7.987, 1.631, 8.142], [7.657, 6.452, 5.376], [0.04, 3.918, 8.783], [5.44, 9.821, 7.273], [5.764, 9.775, 5.666], [8.961, 4.293, 8.422], [3.367, 8.079, 11.281], [7.616, 7.071, 13.619], [1.002, 1.507, 8.957], [3.611, 1.467, 5.747], [2.461, 5.691, 5.234], [5.822, 5.579, 11.44], [8.666, 0.412, 7.345], [10.162, 0.41, 14.951], [1.766, 6.825, 7.481], [0.978, 10.36, 8.927], [6.324, 6.992, 7.42], [7.074, 3.565, 14.333], [6.324, 3.039, 13.027], [6.371, 1.542, 8.214], [6.106, 6.777, 5.814], [8.929, 10.354, 12.002], [8.414, 3.063, 7.492], [5.112, 5.533, 5.411], [2.206, 9.875, 9.811], [1.471, 6.856, 5.872], [7.451, 10.382, 9.817], [10.083, 9.888, 9.61], [4.819, 0.511, 5.07], [1.647, 6.324, 12.272], [8.879, 8.308, 6.751], [7.089, 1.755, 12.456], [3.632, 4.993, 7.458], [3.628, 3.132, 5.425], [1.069, 9.042, 12.056], [0.233, 2.608, 11.292], [8.904, 0.079, 10.464], [6.78, 6.564, 12.277], [1.202, 9.896, 5.817], [1.726, 8.403, 5.337], [0.453, 2.842, 12.963], [1.096, 9.805, 7.421], [4.09, 7.516, 8.501], [7.354, 10.024, 5.338], [0.232, 1.489, 13.844], [6.758, 2.538, 18.066], [0.033, 2.545, 9.718], [10.402, 6.494, 5.604], [4.116, 9.394, 23.496], [9.373, 9.389, 23.508], [5.263, 0.641, 23.93], [0.444, 9.411, 19.238], [1.639, 4.162, 20.297], [0.337, 2.389, 22.111], [2.101, 5.344, 17.908], [5.589, 5.893, 22.11], [5.259, 4.144, 23.925], [1.615, 8.063, 20.236], [4.112, 5.89, 23.495], [8.119, 2.389, 21.925], [1.961, 2.06, 16.224], [1.454, 0.641, 22.393], [6.767, 4.068, 20.365], [1.921, 9.086, 16.19], [5.668, 0.134, 14.688], [8.533, 4.976, 19.907], [0.34, 9.391, 22.112], [8.114, 5.892, 21.924], [4.077, 3.686, 19.723], [9.286, 8.285, 19.493], [7.347, 0.142, 17.568], [1.449, 7.64, 22.389], [5.881, 7.176, 18.642], [5.747, 2.414, 19.698], [7.396, 8.168, 17.656], [2.823, 0.646, 23.868], [9.161, 7.182, 17.704], [0.016, 7.635, 23.923], [3.171, 5.512, 19.644], [5.259, 7.641, 23.926], [10.132, 5.839, 18.946], [5.3, 9.249, 18.74], [8.077, 0.641, 23.886], [3.488, 9.308, 19.836], [4.114, 2.39, 23.497], [2.392, 9.564, 18.188], [2.862, 5.887, 21.906], [1.568, 0.497, 20.278], [1.45, 4.139, 22.39], [2.868, 9.402, 21.908], [0.228, 8.514, 17.356], [5.594, 9.394, 22.116], [0.238, 4.342, 17.646], [4.093, 1.052, 19.533], [2.819, 4.142, 23.864], [9.371, 2.386, 23.507], [0.334, 5.888, 22.107], [6.794, 7.764, 20.311], [8.074, 7.642, 23.881], [6.704, 4.142, 22.407], [0.016, 4.138, 23.925], [7.572, 5.847, 18.477], [2.866, 2.389, 21.907], [9.241, 3.199, 16.459], [2.82, 7.643, 23.858], [6.72, 0.698, 20.307], [7.626, 9.562, 19.382], [1.364, 2.5, 18.106], [9.368, 5.887, 23.506], [4.221, 8.736, 16.176], [8.073, 4.14, 23.881], [8.123, 9.399, 21.925], [2.473, 2.305, 19.781], [0.02, 0.638, 23.928], [9.363, 0.319, 19.127], [6.708, 0.642, 22.41], [4.642, 5.676, 18.039], [5.593, 2.391, 22.117], [6.704, 7.642, 22.408], [3.74, 2.855, 16.69], [8.624, 1.735, 17.786], [0.297, 9.433, 14.724], [3.487, 4.907, 16.293], [4.103, 7.348, 19.872], [8.564, 0.457, 14.918], [7.341, 0.041, 13.418], [4.642, 8.904, 14.09], [9.794, 5.746, 16.363], [9.195, 7.234, 13.276], [3.488, 2.214, 11.841], [5.934, 9.804, 11.962], [2.636, 0.301, 15.486], [6.914, 8.479, 14.023], [1.341, 3.901, 15.826], [2.048, 7.576, 14.88], [5.226, 0.168, 16.958], [8.753, 4.466, 14.985], [2.049, 3.075, 13.063], [0.638, 7.698, 13.432], [7.511, 6.085, 14.87], [0.131, 0.881, 16.439], [9.337, 3.373, 19.014]]}, "structure_after_r2SCAN": {"cell_angstrom": [10.5, 10.5, 29.0], "elements": "O O O Si O Si O Si O O O Si Si O Si O Si O O Si O O O Si Si O O O Si Si O Si O Si O Si O Si O Si O O Si O Si O O O O Si O O O O O O O O O O Si O Si O Si O O O O O Si O Hf Hf O Hf O O O O O O Hf O Hf Hf O Hf O Hf O O O O O Hf Hf Hf O O Hf O Hf O O O O Hf Hf O O O Hf O O O Hf O O Hf O O O Hf O O O O O O Hf O Hf O O O Hf O O Hf O O Hf O Zr O Bi O O Zr Bi O O Bi O O O O O Bi Zr O Zr O O O", "tags": "1110100110100011111010010000001110010101011001001011010100111100100011102221121221221211112211121112121211212121221211222122212121112122121212211111111111111111111111", "positions_angstrom": [[2.646, 5.853, 9.813], [4.82, 2.845, 13.354], [4.87, 0.148, 9.686], [3.048, 6.274, 8.302], [5.841, 5.823, 9.765], [3.704, 4.766, 5.837], [3.866, 1.414, 7.348], [6.093, 9.761, 10.37], [3.251, 0.082, 12.223], [5.513, 8.206, 5.222], [6.419, 4.19, 11.745], [8.765, 9.824, 6.155], [5.03, 0.634, 8.164], [2.208, 0.648, 5.398], [2.509, 9.449, 11.33], [10.036, 4.085, 13.205], [5.632, 7.151, 8.855], [6.243, 8.334, 9.683], [9.004, 1.744, 9.592], [8.962, 6.721, 6.346], [4.292, 5.744, 11.875], [8.94, 5.704, 7.626], [10.147, 10.12, 5.311], [2.947, 6.488, 11.314], [7.987, 1.631, 8.142], [7.657, 6.452, 5.376], [0.04, 3.918, 8.783], [5.44, 9.821, 7.273], [5.764, 9.775, 5.666], [8.961, 4.293, 8.422], [3.407, 8.076, 11.22], [7.623, 7.109, 13.489], [1.02, 1.518, 8.86], [3.611, 1.467, 5.747], [2.461, 5.691, 5.234], [5.855, 5.648, 11.406], [8.666, 0.412, 7.345], [10.176, 0.476, 14.857], [1.766, 6.825, 7.481], [1.013, 10.376, 8.916], [6.324, 6.992, 7.42], [7.305, 3.368, 14.218], [6.395, 3.062, 12.951], [6.371, 1.542, 8.214], [6.106, 6.777, 5.814], [8.987, 10.453, 12.002], [8.414, 3.063, 7.492], [5.112, 5.533, 5.411], [2.268, 9.933, 9.782], [1.471, 6.856, 5.872], [7.501, 10.4, 9.809], [10.125, 9.92, 9.612], [4.819, 0.511, 5.07], [1.677, 6.34, 12.25], [8.879, 8.308, 6.751], [6.903, 1.723, 12.216], [3.632, 4.993, 7.458], [3.628, 3.132, 5.425], [1.1, 9.045, 11.958], [0.326, 2.514, 11.237], [8.946, 0.117, 10.458], [6.783, 6.759, 12.106], [1.202, 9.896, 5.817], [1.726, 8.403, 5.337], [0.553, 2.908, 12.867], [1.096, 9.805, 7.421], [4.09, 7.516, 8.501], [7.354, 10.024, 5.338], [0.364, 1.646, 13.899], [6.752, 2.608, 17.812], [0.077, 2.528, 9.675], [10.402, 6.494, 5.604], [4.024, 9.589, 23.211], [9.281, 9.584, 23.224], [5.171, 0.836, 23.645], [0.415, 9.588, 19.013], [1.558, 4.368, 19.979], [0.245, 2.584, 21.827], [2.057, 5.578, 17.658], [5.496, 6.088, 21.826], [5.167, 4.338, 23.641], [1.558, 8.232, 19.971], [4.02, 6.085, 23.211], [8.027, 2.584, 21.64], [1.826, 2.23, 15.993], [1.362, 0.836, 22.109], [6.681, 4.283, 20.054], [1.959, 9.221, 16.047], [5.613, 0.176, 14.515], [8.381, 5.287, 19.629], [0.248, 9.585, 21.828], [8.022, 6.087, 21.64], [4.011, 3.88, 19.457], [9.238, 8.48, 19.242], [7.268, 0.367, 17.367], [1.357, 7.834, 22.105], [5.761, 7.447, 18.307], [5.677, 2.605, 19.466], [7.378, 8.502, 17.384], [2.731, 0.84, 23.584], [9.129, 7.416, 17.447], [-0.076, 7.83, 23.639], [3.128, 5.721, 19.401], [5.166, 7.836, 23.642], [10.032, 6.074, 18.705], [5.269, 9.508, 18.534], [7.985, 0.836, 23.602], [3.453, 9.526, 19.633], [4.021, 2.585, 23.213], [2.382, 9.748, 17.978], [2.77, 6.082, 21.622], [1.522, 0.684, 19.992], [1.358, 4.334, 22.106], [2.776, 9.596, 21.624], [0.238, 8.649, 17.138], [5.502, 9.589, 21.832], [0.226, 4.57, 17.49], [4.04, 1.26, 19.257], [2.727, 4.337, 23.58], [9.279, 2.581, 23.223], [0.242, 6.083, 21.823], [6.725, 7.926, 20.007], [7.982, 7.836, 23.597], [6.612, 4.336, 22.122], [-0.076, 4.333, 23.641], [7.474, 6.151, 18.133], [2.774, 2.583, 21.623], [9.357, 3.315, 16.253], [2.728, 7.838, 23.574], [6.651, 0.907, 20.05], [7.565, 9.743, 19.236], [1.217, 2.686, 17.871], [9.276, 6.082, 23.222], [4.247, 8.832, 16.088], [7.981, 4.335, 23.596], [8.031, 9.593, 21.641], [2.406, 2.51, 19.51], [-0.072, 0.833, 23.644], [9.323, 0.505, 18.955], [6.616, 0.837, 22.126], [4.587, 5.878, 17.776], [5.501, 2.586, 21.833], [6.611, 7.837, 22.123], [3.61, 2.966, 16.537], [8.7, 1.939, 17.657], [0.322, 9.521, 14.559], [3.421, 5.03, 16.053], [4.057, 7.568, 19.588], [8.592, 0.56, 14.771], [7.311, 0.109, 13.346], [4.724, 8.838, 14.008], [9.756, 5.929, 16.126], [9.22, 7.188, 13.212], [3.62, 2.188, 11.837], [5.996, 9.697, 11.923], [2.656, 0.461, 15.398], [7.015, 8.524, 14.014], [1.322, 4.122, 15.599], [2.116, 7.67, 14.759], [5.077, 0.394, 16.758], [8.849, 4.567, 14.779], [2.148, 3.138, 12.946], [0.664, 7.732, 13.37], [7.373, 5.984, 14.595], [0.117, 0.9, 16.363], [9.218, 3.641, 18.794]]}, "run_times": ["melt and quench of 2 cells with the learned potential PET-MAD, 64 runs (166 atoms): 2,964 to 5,564 s each on 4 vCPUs (AMD EPYC).", "r²SCAN relaxation, 128 runs (166 atoms): 110 to 725 s each on 16 vCPUs (AMD EPYC, Intel Xeon).", "HSE06 single point, 4 runs (166 atoms): 494 to 808 s each on 16 vCPUs (AMD EPYC, Intel Xeon)."]}